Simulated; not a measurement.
{"formula": "Ba2Sr(AsO4)2", "space_group": "R-3m", "property": "orbital make-up of the electronic states", "method": {"name": "r²SCAN, with Löwdin's projections of the states", "program": "our DFT code", "known_error": "In our tests on 61 crystals, our DFT code and VASP agreed within 0.05 eV on a centre and 1 point on a share nine times in ten, but another choice of orbitals often changes a share by 10 to 60% of itself, and typically moves a centre by 0.1 eV, or by 0.3 for an early metal's d and 0.7 for a metal's p."}, "notes": ["Our DFT code projects the states on free atoms' orbitals, made orthogonal by Löwdin's method, and our own script averages over energy, so counts and shares are approximate.", "A shell's centre is the mean energy of the middle 80% of its filled states, over all its element's atoms, and its marks are the means around their 10% and 90% points. Its count includes its share of the bonds, so a formally empty shell has one too.", "What a shell has below the lowest energy that is counted, as in the 2s bands of N, O and F, is left out, so its count can be short.", "Energies are from the valence-band top, and states are counted down to −12 eV, or −17 for Ba 5p and As 4s. A shell may have gaps between its marks, so its centre is a mean and needn't be a level. Weight in a distant band can pull a mark far out, and the centre too.", "The shares of the highest filled and the lowest empty state are means over any states that are degenerate with them. Those within 0.3 eV can differ, since a flatter band nearby can outweigh that state.", "The empty d shells of Ba and Sr are projected on for the shares, and not for the counts.", "The d shells of Ba and Sr are wide enough to take in part of the neighbours' states, so their weight in the filled states can be too high.", "These states are calculated without spin–orbit coupling, which would split Ba 5p.", "The remaining notes are on the crystal's structure and ground state.", "The gap in r²SCAN is typically 20 to 30% too narrow, by our tests."], "caution": "Some of these results are doubtful; see the notes after them.", "structure": {"cell": {"a": 5.726, "c": 21.01}, "sites": [["Ba", "6c", 0, 0, 0.2045], ["Sr", "3a", 0, 0, 0], ["As", "6c", 0, 0, 0.4037], ["O", "6c", 0, 0, 0.324], ["O", "18h", 0.1615, 0.8385, 0.5695]], "relaxed_in": "r²SCAN", "starting_structure": "a calculated one, made by putting other elements into a structure from the Materials Project or the Crystallography Open Database and relaxing it with the learned potential PET-OMat"}, "values": {"filled_shells": {"Ba 5p": {"electrons_per_atom": 5.9, "centre_eV": -10.14, "lower_mark_eV": -10.6, "upper_mark_eV": -8.5}, "As 4s": {"electrons_per_atom": 0.5, "centre_eV": -7.23, "lower_mark_eV": -8.7, "upper_mark_eV": -7.0}, "As 4p": {"electrons_per_atom": 1.2, "centre_eV": -3.88, "lower_mark_eV": -4.4, "upper_mark_eV": -3.1}, "O 2p": {"electrons_per_atom": 5.1, "centre_eV": -1.65, "lower_mark_eV": -4.8, "upper_mark_eV": -0.3}}, "shares_within_0.3_eV_of_the_valence_band_top_percent": {"O 2p": 96, "Ba 5d": 1, "Sr 4d": 1, "the rest": 2}, "shares_within_0.3_eV_of_the_conduction_band_bottom_percent": {"O 2p": 18, "As 4s": 15, "Ba 5d": 2, "the rest": 65}, "shares_of_the_highest_filled_state_percent": {"O 2p": 98, "the rest": 1}, "shares_of_the_lowest_empty_state_percent": {"O 2p": 16, "As 4s": 14, "Ba 5d": 1, "the rest": 69}}, "ground_state": {"method": "r²SCAN", "program": "our DFT code", "energy_above_hull_meV_per_atom": 9, "magnetic_order": "none"}, "notes_on_the_results": {"notes": ["The highest energy at which Ba 5p holds most of the states is −9.65 eV, and the next band begins 1.90 eV above that.", "The rest of the states lies in shells that aren't named, such as most elements' outer s, or in no orbital, as between the atoms. At the conduction-band bottom it is so large that the named shells are a poor description. Most metals' empty p shells aren't projected on, so their neighbours' counts and shares take in part of that weight."]}, "run_times": {"this_property": ["Our DFT code, r²SCAN single point with density of states, 2 runs (13 atoms, 5×5×5 k-mesh, 12×12×12 k-mesh for the density of states): 25 s each on 16 vCPUs (AMD EPYC).", "Of these, the runs added for the analysis of the shells (methods run: r²SCAN) used 6.7 vCPU-minutes.", "Of these, the runs added for the analysis of the band edges (methods run: r²SCAN) used 6.7 vCPU-minutes.", "A calculation may also rest on runs that weren't added for it."]}}